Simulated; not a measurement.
{"formula": "Ca3Ga2Sn2", "space_group": "C2/m", "property": "plasma frequency and Fermi velocity", "method": {"name": "r²SCAN", "program": "The DFT code and BoltzTraP2 26.3.1", "known_error": "In our tests on 28 metals, its plasma frequencies missed the measured ones by 13% in the median and were mostly too high, most of all in the magnets Fe and FeSn, at 1.7 and 2.6 times the measured."}, "notes": ["BoltzTraP2 interpolated the bands from 313 irreducible k-points. The sums over the Fermi surface are at 300 K, without spin–orbit coupling. The plasma frequency is Drude's, unscreened. All electrons are taken to have one mean free path λ, which isn't calculated. Correlations that make electrons heavier are left out."], "caution": "The crystal's structure or ground state is in some doubt; see the notes after the results.", "values": {"plasma_frequency_eV": 3.2, "rms_fermi_velocity_1e5_m_per_s": 5.94, "resistivity_times_mean_free_path_1e-16_ohm_m2": 29.9, "lowest_plasma_frequency_eV": 2.08, "highest_plasma_frequency_eV": 4.15, "resistivity_times_mean_free_path_along_best_axis_1e-16_ohm_m2": 19.4, "resistivity_times_mean_free_path_along_worst_axis_1e-16_ohm_m2": 61.5}, "structure": {"cell": {"a": 11.476, "b": 4.407, "c": 8.22, "beta": 114.68}, "sites": [["Ca", "2a", 0, 0, 0], ["Ca", "4i", 0.1808, 0, 0.6435], ["Ga", "4i", 0.3052, 0, 0.0549], ["Sn", "4i", 0.4674, 0, 0.6617]], "relaxed_in": "r²SCAN", "starting_structure": "a calculated one from the Alexandria database"}, "ground_state": {"method": "r²SCAN", "program": "dft", "energy_above_hull_meV_per_atom": 37, "magnetic_order": "none"}, "notes_on_the_results": {"notes": ["The plasma frequency is 4.15 eV along b, 3.02 at 2° from c and 2.08 at 2° from the normal to the bc plane, with a root mean square of 3.20. On their own k-mesh, these sums have 0.30 states per eV and atom at the Fermi level.", "The resistivity times λ is 19.4 × 10⁻¹⁶ Ω m² along b, 30.6 along c and 61.5 normal to the bc plane, with a harmonic mean of 29.9.", "The remaining notes are on the crystal's structure and ground state.", "Another structure of this formula, one from OQMD in space group Immm, lies 27 meV per atom below the crystal."]}, "run_times": {"this_property": ["r²SCAN single point with band energies, 3 runs (7 atoms, 240 k-points): from 8 s (bands at 124 k-points) to 21 s (bands at 320 k-points) on 16 vCPUs, summing to 43 s.", "BoltzTraP2, band interpolation and Boltzmann transport, 2 runs (7 atoms, 4 bands): 4 s (124 irreducible k-points) and 5 s (313 irreducible k-points) on 4 vCPUs (AMD EPYC).", "Together these used 12 vCPU-minutes."]}}